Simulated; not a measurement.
{"formula": "VRh4Zn2Sn", "space_group": "P4/mmm", "property": "magnetocrystalline anisotropy and orbital moments", "method": {"name": "r²SCAN with spin–orbit coupling, in the projected form, by second variation, summed by tetrahedra", "program": "dft", "known_error": "On 20 ferromagnetic metals in our tests, given their measured structures and orders, it had the measured easy direction for 16 and the anisotropy constant within a factor of two for 10, but another order can reverse its sign. r²SCAN has no unique form for spins that can tilt. On 60 random magnets with small cells, in the DFT code but with smearing, older PAW data and coarser k-meshes, the spin–orbit part in its multicollinear form, which we trust less, differed from the projected form's by a median of 21%, and had the other sign for 6. In the projected form, second variation came within 10% of self-consistent runs for 56 of the 58 of those that had both."}, "notes": ["In the calculated order, spins are opposed in all of the V–V pairs at 4.31 Å and in none at 6.10 Å. The real crystal's pattern can be another.", "The anisotropy is for 0 K, and includes the dipolar energy. We haven't tested the orbital moments against measurements.", "The remaining notes are on the crystal's structure and ground state.", "r²SCAN can give a metal moments that are too large, or that the real one lacks, and can choose the wrong order."], "structure": {"cell": {"a": 4.312, "c": 6.12}, "sites": [["V", "1a", 0, 0, 0], ["Rh", "4i", 0, 0.5, 0.2431], ["Zn", "1b", 0, 0, 0.5], ["Zn", "1c", 0.5, 0.5, 0], ["Sn", "1d", 0.5, 0.5, 0.5]], "relaxed_in": "r²SCAN", "starting_structure": "a calculated one from the Open Quantum Materials Database"}, "values": {"anisotropy_constant_MJ_per_m3": -0.52, "anisotropy_energy_meV_per_magnetic_atom": -0.37, "easy_plane_at_right_angles_to": "c", "direction_is_clear_of_the_k_point_error": true, "orbital_moments_μB": {"spins along c": {"V": -0.004}, "spins along a": {"V": -0.002}}}, "ground_state": {"method": "r²SCAN", "program": "dft", "energy_above_hull_meV_per_atom": 28, "magnetic_order": "antiferromagnetic"}, "notes_on_the_results": {"notes": ["Spin–orbit coupling is added to the collinear state by second variation. In r²SCAN the spin moments within atomic spheres are V ±1.30 μB.", "The spins lie in the plane at right angles to c. Along c they cost 0.370 meV per magnetic atom more, so K = −0.52 MJ/m³, to within about 0.04 from the k-points and how they are summed.", "In meV per magnetic atom, the energy along a less that along c is made of −0.324 from spin–orbit coupling in second variation with smearing, −0.047 from removing the smearing and +0.002 from the dipolar fields between the atoms (without a sample's shape). Half the change in each element's spin–orbit energy is V +0.036, Rh −0.340, Zn −0.001, Sn −0.008. That splits what two elements cause together equally between them, and would add up to the first part if second order were exact.", "Orbital moments are means over a site's atoms, projected on orthogonalised (Löwdin) atomic orbitals, in second variation, and positive where parallel to the atom's spin.", "The dipolar part is summed over the spin density of the run without spin–orbit coupling. It leaves out each atom's field on itself, taking an atom to be all the points that lie nearest to it. With touching spheres as the atoms, it would be +0.003 meV per magnetic atom, in place of +0.002.", "In its projected form, r²SCAN sees the spin density only along the direction that is being tested, so a tilt of the spins away from that direction has no exchange field.", "The finest k-mesh has 1,728 points. The directions' energies are summed on it by tetrahedra, which have no smearing but converge more slowly with the k-mesh. The density, the spin and orbital moments and the elements' shares have a Gaussian smearing of 0.1 eV. The PAW data and the cutoff, of 495 eV, are the defaults of the DFT code."]}, "run_times": {"this_property": ["r²SCAN single point (16 atoms, 6×6×6 k-mesh, spin-polarised): 34 s on 8 vCPUs (Intel Xeon).", "NumPy and SciPy, dipolar sum over the spin density: 7 s on 8 vCPUs (Intel Xeon).", "r²SCAN single point with force-theorem magnetic anisotropy, continued from the converged state (16 atoms, 6×6×6 k-mesh, 12×12×12 k-mesh for the non-self-consistent bands, spin-polarised): 4.1 min on 8 vCPUs (Intel Xeon).", "Together these used 38 vCPU-minutes."]}}